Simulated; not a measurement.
{"formula": "Ti4N3", "space_group": "I4/mmm", "property": "Bader charges", "method": {"name": "r²SCAN, with Bader's analysis of the density", "program": "our DFT code", "known_error": "In our tests on over 100 crystals, our DFT code's and VASP's mean charges of an element differed by 0.01 e in the median, and by about 0.3 e at most, in perchlorates, where our DFT code's match a calculation with all the electrons."}, "notes": ["Sites are numbered by element in the order of the structure's list, and are given only where an element's atoms differ by 0.05 e or more.", "A Bader charge is not an oxidation state: in a salt it's usually smaller, and in an alloy it also counts how the atoms share the space.", "Our own script averages the atoms' charges, and gives any maximum of the density on a bond between two like atoms of a non-metal or metalloid to those atoms.", "Electrons between the atoms, as in an electride, count as an atom's unless the density has a maximum there."], "caution": "The crystal's structure or ground state is in some doubt; see the notes after the results.", "values": {"mean_charges_e": {"Ti": 1.43, "N": -1.91}, "charges_of_unlike_sites_e": {"Ti1": 1.23, "Ti2": 1.63}, "mean_basin_volumes_Å3": {"Ti": 10.2, "N": 11.5}}, "structure": {"cell": {"a": 4.207, "c": 8.501}, "sites": [["Ti", "4c", 0, 0.5, 0], ["Ti", "4e", 0, 0, 0.2351], ["N", "2a", 0, 0, 0], ["N", "4d", 0, 0.5, 0.25]], "relaxed_in": "r²SCAN", "starting_structure": "a calculated one from the Alexandria database"}, "ground_state": {"method": "r²SCAN", "program": "our DFT code", "energy_above_hull_meV_per_atom": 42, "magnetic_order": "none"}, "notes_on_the_results": {"notes": ["The remaining notes are on the crystal's structure and ground state.", "Another structure of this formula, one from Alexandria in space group Cmmm, lies 28 meV per atom below the crystal."]}, "run_times": {"this_property": ["Our DFT code, r²SCAN single point with Bader charges (7 atoms, 1,152 k-points): 11 s on 4 vCPUs (AMD EPYC)."]}}